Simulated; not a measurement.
{"formula": "Rh2InSn", "space_group": "I4/mmm", "property": "relaxed structure and formation energy", "method": {"name": "r²SCAN", "program": "dft", "known_error": "On alloys and other crystals with few anions or none in our tests, it missed measured formation enthalpies by 0.05 eV per atom and volumes by 1.5% on average. Its competing phases and elements may have used any of our builds. Put on one zero, their energies agreed within 0.13 meV per atom in nine of ten, but about one magnetic run in fifty ended in another state."}, "notes": ["A learned potential took the relaxation's first steps, and DFT finished it. No distortion of lower symmetry was looked for, except any that an order of spins or orbitals brings, so the crystal may be unstable against one.", "The values with spin–orbit coupling rest on a further run, with no atom moved. All the others leave it out.", "The hull is built from a list of measured and predicted phases of these elements, in the same method. Most of those were relaxed by a learned potential and then loosely by DFT, which in a few left the potential's cell as it was.", "In our tests the cohesive energies of 22 transition metals missed by 0.4 eV per atom on average, and a compound carries its elements' errors in proportion.", "The states at the Fermi level are averaged over about 0.1 eV.", "The formation energy is relative to fcc Rh, tetragonal In and grey Sn.", "Our list of phases has no other structure of this formula, so none was compared.", "r²SCAN puts grey tin, the reference for Sn, about 0.1 eV per atom too far below white tin, the metal (against the real difference in Mehl et al., arXiv:2010.07168). So a metal's formation energy can be about 0.1 eV too high for each Sn atom, as our fit to measured intermetallics also finds, with a wide scatter. That changes its energy above the hull only where elemental Sn is a competing phase."], "structure": {"cell": {"a": 4.369, "c": 6.985}, "sites": [["Rh", "4d", 0, 0.5, 0.25], ["In", "2a", 0, 0, 0], ["Sn", "2b", 0, 0, 0.5]], "relaxed_in": "r²SCAN", "before_relaxation": {"source": "a calculated one from the Open Quantum Materials Database", "space_group": "I4/mmm", "cell": {"a": 4.401, "c": 7.086}, "sites": [["Rh", "4d", 0, 0.5, 0.25], ["In", "2a", 0, 0, 0], ["Sn", "2b", 0, 0, 0.5]]}}, "values": {"formation_energy_eV_per_atom": -0.421, "energy_above_hull_meV_per_atom": 81, "cohesive_energy_eV_per_atom": 4.56, "band_gap_eV": 0.0, "states_at_fermi_level_per_eV_per_atom": 0.43, "unenhanced_sommerfeld_coefficient_mJ_per_K2_per_mol_of_atoms": 1.02, "density_g_per_cm3": 10.94, "volume_Å3_per_atom": 16.67, "magnetic_order": "none", "formation_energy_with_spin_orbit_eV_per_atom": -0.417, "band_gap_with_spin_orbit_eV": 0.0, "states_at_fermi_level_with_spin_orbit_per_eV_per_atom": 0.44, "dimensions_of_bonding": 3, "is_polar": false, "nearest_neighbours_Å": {"Rh–In": 2.8, "Rh–Sn": 2.8}, "neighbours": {"Rh": "4 In at 2.80 Å, 4 Sn at 2.80 Å and 4 Rh at 3.09 Å", "In": "8 Rh at 2.80 Å and 4 Sn at 3.09 Å", "Sn": "8 Rh at 2.80 Å and 4 In at 3.09 Å"}, "lowest_mixture_of_other_formulas": [{"formula": "RhIn", "space_group": "Pm-3m", "share_of_atoms": 0.5, "formation_energy_eV_per_atom": -0.515, "structure_is_from": "the Materials Project"}, {"formula": "RhSn", "space_group": "Pnma", "share_of_atoms": 0.5, "formation_energy_eV_per_atom": -0.488, "structure_is_by_analogy": true}], "energy_above_that_mixture_meV_per_atom": 81}, "notes_on_the_results": {"notes": ["The RhSn in the mixture lies 27 meV per atom below a measured form, which is in space group P2_13 (COD 1538742).", "No lower state came from starting with parallel or opposed spins."]}, "run_times": {"relaxation_and_ground_state": ["The learned potential PET-MAD, first guess at the structure, which DFT may not use (4 atoms): 12 s on 4 vCPUs (AMD EPYC).", "r²SCAN single point, 10 runs: from 4 s (4 atoms, 128 k-points, spin-polarised) to 14 s (8 atoms, 256 k-points, spin-polarised, light settings) on 4 vCPUs, summing to 87 s.", "r²SCAN relaxation (4 atoms, 600 k-points, 5 steps): 5 s on 4 vCPUs (AMD EPYC).", "r²SCAN relaxation (4 atoms, 15×15×15 k-mesh, 6 steps): 14 s on 16 vCPUs (AMD EPYC).", "r²SCAN single point with band energies (4 atoms, 9×9×9 k-mesh, bands at 307 k-points): 9 s on 4 vCPUs (AMD EPYC).", "r²SCAN single point with density of states (4 atoms, 13×13×13 k-mesh): 16 s on 4 vCPUs (Intel Xeon).", "r²SCAN+SOC single point with density of states (4 atoms, 13×13×13 k-mesh): 14 s on 16 vCPUs (AMD EPYC).", "Together these used 16 vCPU-minutes."]}}